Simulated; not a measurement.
{"formula": "YAl2", "space_group": "Fd-3m", "property": "the elastic constants, and the bulk, shear and Young's moduli", "method": {"name": "small strains, starting from the crystal as relaxed in revTPSS", "program": "VASP 6.6.1", "run_in": "revTPSS", "as_run": ["VASP strained the relaxed crystal, in revTPSS."], "in_general": "The cell is strained slightly along each independent direction, its atoms are relaxed, and the elastic constants are read from the stresses, in the ground state's own method and magnetic order. The moduli are Hill's means for a dense polycrystal at 0 K. They say how a perfect crystal gives at first, and nothing of when it yields or breaks. Our DFT code, VASP or ABINIT gives the forces and stresses, and our own scripts fit the constants to them. Outside our DFT code they also relax the atoms, and they correct VASP's stress for its cutoff."}, "notes": ["VASP strained the relaxed crystal, in revTPSS."], "values": {"bulk_modulus_in_GPa": 85, "shear_modulus_in_GPa": 68, "Young's_modulus_in_GPa": 161}, "structure": {"origin_choice": 2, "cell": {"a": 7.829}, "sites": [["Y", "8a", 0.125, 0.125, 0.125], ["Al", "16d", 0.5, 0.5, 0.5]], "relaxed_in": "revTPSS", "starting_structure": "a calculated one from the Materials Project"}, "notes_on_the_results": {"notes": ["Elastic constants in GPa (atoms relaxed under strains of about 2%): C₁₁ = 186, C₁₂ = 34.2, C₄₄ = 62.9.", "A polycrystal, by Hill's mean: bulk modulus 84.8 GPa, shear modulus 67.8 GPa, Young's modulus 161 GPa, Poisson's ratio 0.18."]}, "run_times": {"this_calculation": ["The learned potential PET-OMat, finite-difference Hessian to precondition DFT's relaxation, 2 runs (6 atoms): 8 to 9 s each on 4 vCPUs (AMD EPYC).", "VASP, revTPSS relaxation in a fixed cell for the elastic constants, 2 runs (6 atoms, 12×12×12 k-mesh, 3 steps): 6.8 to 7.2 min each on 16 vCPUs (AMD EPYC).", "Together these used 3.8 vCPU-hours."]}}